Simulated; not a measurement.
{"case": "Sb in place of As at the interface of Al₀.₅Ga₀.₅As on GaAs(001)", "method": "The results below are calculated by density functional theory, and not measured. Each follows the name of its functional. The learned potential PET-MAD relaxed 71 starting structures. From its lowest, r²SCAN in our DFT code (PAW, 500 eV, Gaussian smearing of 0.1 eV) relaxed 6 to 0.02 eV/Å on a shifted 3×3 k-mesh, and gave the listed sites' values on 5×5. The cell keeps the clean superlattice's size. HSE06, also in our DFT code, ran on the whole cell at r²SCAN's structures. Its value is its difference from r²SCAN on 2×2, added to r²SCAN's. Taking that on 2×2 with another shift instead moves the energies and shifts that are given by up to 0.01 eV. Band edges are the bulk crystal's in the same functional, placed in the cell by the potential at its atoms. For the lower density, only each region's lowest site, and any undistorted rival of a distorted one, were relaxed again by r²SCAN in a wider cell, with spin where they had it and values on 3×3. The meshes leave a change of under about 0.03 eV between the densities unresolved. A site has spin only where a moment is given. Nothing has spin–orbit coupling.", "check_against_measurements": "Eight partition energies, of B, P and As between Si or Ge and SiGe and of Be and Zn at junctions on GaAs and InP, were compared with values worked out from measured concentrations, after scaling to the measured alloy where that differed. r²SCAN had the preferred side right in all eight and missed them by 0.05 eV (root mean square), and HSE06 by 0.07 eV, against 0.12 eV for guessing no preference. Arsenic was tested only against Ge, and the values on Si are means over two ordered alloys, of which that with 25% Ge gave P no preference. No measurement tested the segregation energies to the interface itself, the shifts, the offsets, any interstitial, any other dopant or host, or any other sort of junction.", "numerical_checks": "In 13 cases at such junctions, r²SCAN single points in VASP came within 0.02 eV of our DFT code's for one segregation energy each and any shift, and a finer k-mesh moved those by up to 0.02 eV. A longer search found no lower site for that energy. In eight more, with Li, Na, Cu, Br, Tl, Pb, Sc and Cd, r²SCAN in VASP came within 0.03 eV.", "limits": "This is one ordered interface at 0 K, with one dopant atom in each cell. It has no steps, dislocations, vacancies, clusters or second phases, which can dominate a real sample, and nothing tests whether so much of the dopant would dissolve.", "interface": "Calculated figures here are r²SCAN's, unless another method is named. The cell is a coherent (001) superlattice of 28 Å of GaAs and 28 Å of Al₀.₅Ga₀.₅As, in the zinc-blende structure, at r²SCAN's lattice constant of GaAs (a = 5.667 Å). The Al₀.₅Ga₀.₅As is compressed by 0.1% in the plane. The Al₀.₅Ga₀.₅As is an ordered stand-in for the random alloy, in which every As has two Al and two Ga neighbours. Its cations have the CuAu order, along an axis in the interface's plane. The two crystals share a plane of As at each interface, which is counted with the crystal below it. The atoms and the period were relaxed in r²SCAN from the ideal lattice's sites. No intermixed or stepped interface was tried, and there are no dislocations.", "definitions": "The segregation energy is that of the cell with Sb on the lowest site found at the interface, less that with it on the lowest found in one side's interior, both in place of As. It is negative where the dopant prefers the interface, which reaches from about 3.5 Å under the boundary to 3.6 Å over it. The boundary is the height at which GaAs, below, meets Al₀.₅Ga₀.₅As. The energies in sites count from that lowest site at the interface. Every cell is neutral and has one dopant, so in an interior too the dopants form a sheet. Its carriers can pass to the other side, 1 to 2 nm away, so that reference isn't a bulk crystal's at a set Fermi level. The shift is the rise that the dopant gives to the bands of Al₀.₅Ga₀.₅As against those of GaAs, from the electrostatic potential at each side's deep atoms, followed along its slope to the boundary. Only one of the cell's two interfaces is doped. An offset is the edge of Al₀.₅Ga₀.₅As less that of GaAs. It wasn't tried in place of Ga or Al or as an interstitial, where it may lie lower.", "dopant_density_in_1e14_per_cm2": 1.56, "segregation_energy_eV": {"from the interior of GaAs": {"r2SCAN": 0.0, "HSE06": 0.0}, "from the interior of Al₀.₅Ga₀.₅As": {"r2SCAN": -0.15, "HSE06": -0.13}}, "band_offset_shift_eV": {"r2SCAN": 0.0, "HSE06": 0.0}, "lowest_site_at_the_interface": {"relaxed_in": "r2SCAN", "place": "the third atomic layer of GaAs", "sort": "in place of As", "height_over_the_boundary_A": -2.8, "neighbours": "4 Ga at 2.58 Å", "replaces_atom": 69}, "partition_energy_eV": {"inside Al₀.₅Ga₀.₅As less inside GaAs": {"r2SCAN": 0.15, "HSE06": 0.13}}, "band_offsets_eV": {"r2SCAN": {"clean": {"valence": -0.25, "conduction": 0.26}, "doped": {"valence": -0.25, "conduction": 0.26}}, "HSE06": {"clean": {"valence": -0.25, "conduction": 0.24}, "doped": {"valence": -0.25, "conduction": 0.24}}}, "at_a_lower_density_in_r2SCAN": {"dopant_density_in_1e14_per_cm2": 0.78, "segregation_energy_eV": {"from the interior of GaAs": 0.0, "from the interior of Al₀.₅Ga₀.₅As": -0.15}, "band_offset_shift_eV": 0.0, "neighbours_at_the_interface": "4 Ga at 2.59 Å"}, "sites": [{"relaxed_in": "r2SCAN", "place": "the interior of GaAs", "sort": "in place of As", "height_over_the_boundary_A": -14.2, "neighbours": "4 Ga at 2.58 Å", "replaces_atom": 37, "counts_as_the_interface": false, "energy_eV": {"r2SCAN": 0.0, "HSE06": 0.0}}, {"relaxed_in": "r2SCAN", "place": "the seventh atomic layer of GaAs", "sort": "in place of As", "height_over_the_boundary_A": -8.5, "neighbours": "4 Ga at 2.58 Å", "replaces_atom": 53, "counts_as_the_interface": false, "energy_eV": {"r2SCAN": 0.0}}, {"relaxed_in": "r2SCAN", "place": "the third atomic layer of GaAs", "sort": "in place of As", "height_over_the_boundary_A": -2.8, "neighbours": "4 Ga at 2.58 Å", "replaces_atom": 69, "counts_as_the_interface": true, "energy_eV": {"r2SCAN": 0.0, "HSE06": 0.0}, "band_offset_shift_eV": {"r2SCAN": 0.0, "HSE06": 0.0}}, {"relaxed_in": "r2SCAN", "place": "the first atomic layer of GaAs", "sort": "in place of As", "height_over_the_boundary_A": 0.0, "neighbours": "3 Ga at 2.58 Å and 1 Al at 2.60 Å", "replaces_atom": 77, "counts_as_the_interface": true, "energy_eV": {"r2SCAN": 0.08, "HSE06": 0.07}, "band_offset_shift_eV": {"r2SCAN": -0.01, "HSE06": -0.01}}, {"relaxed_in": "r2SCAN", "place": "the second atomic layer of Al₀.₅Ga₀.₅As", "sort": "in place of As", "height_over_the_boundary_A": 2.8, "neighbours": "2 Ga at 2.58 Å and 2 Al at 2.59 Å", "replaces_atom": 85, "counts_as_the_interface": true, "energy_eV": {"r2SCAN": 0.15}, "band_offset_shift_eV": {"r2SCAN": 0.0}}, {"relaxed_in": "r2SCAN", "place": "the interior of Al₀.₅Ga₀.₅As", "sort": "in place of As", "height_over_the_boundary_A": 14.2, "neighbours": "2 Ga at 2.58 Å and 2 Al at 2.59 Å", "replaces_atom": 117, "counts_as_the_interface": false, "energy_eV": {"r2SCAN": 0.15, "HSE06": 0.13}}], "change_in_an_electrons_potential_energy": {"about": "In r²SCAN, with the dopant on that lowest site: the median over the other atoms in slices of 4 Å, against the deep atoms of GaAs.", "height_over_the_boundary_A": [-26, -22, -18, -14, -10, -6, -1, 2, 6, 10, 14, 18, 22, 26, 28], "eV": [0.0, 0.0, 0.0, 0.0, 0.0, -0.01, -0.01, -0.01, 0.0, 0.0, 0.0, 0.0, 0.0, 0.0, 0.0]}, "structures": {"about": "Cartesian positions in Å, both relaxed in r²SCAN. The doped one has the lowest site at the interface, and began from PET-MAD's relaxed structure. Atoms count from 1.", "cell": [[8.0147, 0.0, 0.0], [0.0, 8.0147, 0.0], [0.0, 0.0, 56.7324]], "boundary_z": 27.62, "clean": ["Ga 0.001 0.000 0.704", "Ga 4.008 4.008 0.704", "Ga 4.007 0.001 0.701", "Ga 0.001 4.008 0.701", "As 2.005 0.001 2.119", "As 6.013 4.009 2.119", "As 6.011 -0.002 2.119", "As 2.004 4.005 2.119", "Ga 2.004 2.003 3.536", "Ga 6.013 6.011 3.536", "Ga 2.005 6.011 3.534", "Ga 6.011 2.003 3.533", "As 4.008 2.004 4.951", "As 0.002 6.010 4.951", "As 4.009 6.010 4.951", "As 0.000 2.002 4.951", "Ga 0.001 -0.001 6.368", "Ga 4.008 4.007 6.368", "Ga 4.008 0.000 6.367", "Ga 0.001 4.006 6.367", "As 2.005 0.000 7.784", "As 6.012 4.008 7.785", "As 6.012 0.000 7.784", "As 2.005 4.006 7.784", "Ga 2.004 2.003 9.201", "Ga 6.012 6.011 9.202", "Ga 2.005 6.011 9.200", "Ga 6.010 2.004 9.200", "As 4.008 2.005 10.618", "As 0.001 6.011 10.617", "As 4.008 6.012 10.618", "As -0.001 2.004 10.617", "Ga -0.001 0.000 12.034", "Ga 4.007 4.008 12.035", "Ga 4.006 0.001 12.034", "Ga 0.000 4.008 12.034", "As 2.003 0.002 13.451", "As 6.010 4.010 13.451", "As 6.010 0.003 13.450", "As 2.003 4.009 13.451", "Ga 2.001 2.006 14.867", "Ga 6.009 6.014 14.867", "Ga 2.002 6.013 14.868", "Ga 6.008 2.006 14.867", "As 4.005 2.007 16.284", "As -0.002 6.013 16.284", "As 4.006 6.014 16.284", "As -0.003 2.006 16.284", "Ga -0.002 0.002 17.700", "Ga 4.005 4.010 17.701", "Ga 4.004 0.003 17.701", "Ga -0.003 4.010 17.700", "As 2.000 0.003 19.118", "As 6.008 4.011 19.118", "As 6.008 0.004 19.117", "As 2.000 4.010 19.117", "Ga 2.001 2.007 20.535", "Ga 6.008 6.015 20.534", "Ga 2.001 6.014 20.534", "Ga 6.008 2.007 20.534", "As 4.004 2.006 21.951", "As -0.003 6.013 21.950", "As 4.004 6.014 21.951", "As -0.003 2.007 21.951", "Ga -0.002 0.002 23.366", "Ga 4.005 4.010 23.366", "Ga 4.005 0.002 23.368", "Ga -0.003 4.010 23.368", "As 2.000 0.000 24.783", "As 6.007 4.008 24.783", "As 6.011 0.001 24.783", "As 2.003 4.008 24.783", "Ga 2.004 2.004 26.198", "Ga 6.011 6.012 26.198", "Ga 2.004 6.011 26.201", "Ga 6.012 2.004 26.201", "As 4.006 2.003 27.619", "As -0.002 6.011 27.619", "As 4.009 6.009 27.619", "As 0.003 2.003 27.619", "Al 0.002 -0.001 29.036", "Al 4.009 4.006 29.037", "Ga 4.009 -0.001 29.037", "Ga 0.001 4.007 29.036", "As 2.002 -0.002 30.456", "As 6.010 4.006 30.456", "As 6.015 -0.003 30.457", "As 2.007 4.004 30.457", "Al 2.006 2.000 31.876", "Al 6.012 6.009 31.876", "Ga 2.005 6.008 31.878", "Ga 6.013 2.002 31.878", "As 4.007 2.003 33.297", "As -0.002 6.010 33.297", "As 4.012 6.006 33.297", "As 0.006 1.998 33.297", "Al 0.002 -0.003 34.717", "Al 4.009 4.004 34.717", "Ga 4.010 -0.003 34.718", "Ga 0.001 4.005 34.717", "As 2.003 -0.001 36.137", "As 6.010 4.007 36.137", "As 6.016 -0.005 36.137", "As 2.008 4.002 36.137", "Al 2.005 2.001 37.557", "Al 6.012 6.008 37.557", "Ga 2.005 6.008 37.557", "Ga 6.012 2.001 37.558", "As 4.006 2.004 38.977", "As -0.002 6.011 38.977", "As 4.011 6.006 38.978", "As 0.004 1.999 38.977", "Al 0.000 -0.002 40.397", "Al 4.007 4.005 40.398", "Ga 4.007 -0.002 40.398", "Ga 0.000 4.005 40.397", "As 2.001 0.001 41.818", "As 6.008 4.009 41.818", "As 6.013 -0.004 41.818", "As 2.006 4.003 41.817", "Al 2.002 2.002 43.238", "Al 6.010 6.010 43.238", "Ga 2.002 6.010 43.238", "Ga 6.010 2.003 43.238", "As 4.003 2.006 44.658", "As -0.004 6.013 44.658", "As 4.008 6.008 44.658", "As 0.001 2.001 44.658", "Al -0.003 0.000 46.078", "Al 4.004 4.007 46.078", "Ga 4.004 0.000 46.078", "Ga -0.003 4.007 46.078", "As 1.998 0.004 47.498", "As 6.005 4.011 47.498", "As 6.011 -0.001 47.498", "As 2.003 4.006 47.498", "Al 2.001 2.005 48.918", "Al 6.008 6.012 48.918", "Ga 2.001 6.012 48.918", "Ga 6.008 2.005 48.918", "As 4.002 2.008 50.338", "As -0.005 6.015 50.338", "As 4.007 6.010 50.338", "As 0.000 2.002 50.338", "Al -0.002 0.001 51.759", "Al 4.005 4.009 51.759", "Ga 4.006 0.002 51.757", "Ga -0.002 4.008 51.757", "As 2.001 0.003 53.178", "As 6.008 4.012 53.178", "As 6.010 0.000 53.179", "As 2.003 4.006 53.179", "Al 2.003 2.005 54.598", "Al 6.010 6.013 54.598", "Ga 2.003 6.012 54.599", "Ga 6.010 2.006 54.599", "As 4.005 2.007 56.016", "As -0.002 6.013 56.016", "As 4.008 6.010 56.016", "As 0.000 2.003 56.016"], "doped": ["Ga 0.000 0.000 0.693", "Ga 4.007 4.007 0.693", "Ga 4.007 0.000 0.691", "Ga 0.000 4.007 0.691", "As 2.004 0.002 2.106", "As 6.011 4.009 2.106", "As 6.010 -0.001 2.106", "As 2.003 4.006 2.106", "Ga 2.004 2.004 3.521", "Ga 6.011 6.012 3.521", "Ga 2.004 6.012 3.518", "Ga 6.011 2.004 3.519", "As 4.008 2.005 4.934", "As 0.001 6.012 4.934", "As 4.007 6.012 4.934", "As 0.000 2.004 4.934", "Ga 0.001 0.001 6.348", "Ga 4.008 4.008 6.347", "Ga 4.008 0.001 6.348", "Ga 0.001 4.008 6.347", "As 2.004 0.002 7.763", "As 6.012 4.009 7.760", "As 6.012 0.001 7.762", "As 2.004 4.009 7.762", "Ga 2.005 2.006 9.177", "Ga 6.012 6.012 9.175", "Ga 2.005 6.012 9.177", "Ga 6.012 2.006 9.175", "As 4.010 2.007 10.590", "As 0.000 6.012 10.590", "As 4.010 6.012 10.590", "As 0.000 2.007 10.590", "Ga -0.001 0.002 12.002", "Ga 4.010 4.009 12.006", "Ga 4.011 0.002 12.002", "Ga 0.001 4.009 12.006", "As 2.005 0.002 13.410", "As 6.013 4.010 13.423", "As 6.013 0.002 13.419", "As 2.005 4.010 13.420", "Ga 2.006 2.001 14.828", "Ga 6.013 6.015 14.837", "Ga 2.006 6.019 14.828", "Ga 6.013 2.005 14.836", "As 4.005 2.001 16.246", "As 0.007 6.018 16.246", "As 4.005 6.018 16.246", "As 0.007 2.001 16.246", "Ga 0.004 0.003 17.670", "Ga 3.998 4.010 17.650", "Ga 4.010 0.002 17.670", "Ga 0.015 4.010 17.651", "As 2.007 0.001 19.091", "As 6.014 4.009 19.035", "As 6.014 0.002 19.086", "As 2.007 4.009 19.086", "Ga 2.007 2.006 20.508", "Ga 6.014 5.985 20.469", "Ga 2.007 6.012 20.508", "Ga 6.014 2.033 20.469", "As 4.030 2.024 21.903", "As -0.016 5.990 21.904", "As 4.031 5.991 21.904", "As -0.016 2.026 21.904", "Ga -0.085 0.001 23.274", "Ga 4.015 4.007 23.361", "Ga 4.100 0.000 23.276", "Ga 0.000 4.008 23.363", "Sb 2.006 -0.002 24.782", "As 6.013 4.006 24.784", "As 6.016 0.000 24.779", "As 2.009 4.007 24.790", "Ga 2.006 2.090 26.290", "Ga 6.015 6.006 26.205", "Ga 2.007 5.922 26.294", "Ga 6.014 2.006 26.208", "As 4.030 2.021 27.666", "As -0.019 5.991 27.667", "As 4.034 5.989 27.667", "As -0.016 2.021 27.667", "Al -0.001 -0.001 29.063", "Al 4.030 4.005 29.101", "Ga 4.009 -0.002 29.064", "Ga -0.030 4.006 29.102", "As 2.001 -0.001 30.482", "As 6.005 4.006 30.538", "As 6.014 -0.002 30.489", "As 2.002 4.005 30.488", "Al 2.001 2.001 31.906", "Al 6.009 6.021 31.925", "Ga 2.002 6.010 31.909", "Ga 6.009 1.990 31.928", "As 3.997 2.000 33.334", "As 0.000 6.016 33.334", "As 4.003 6.012 33.334", "As 0.006 1.995 33.334", "Al 0.001 -0.002 34.755", "Al 4.003 4.006 34.747", "Ga 3.999 -0.002 34.755", "Ga -0.001 4.006 34.747", "As 1.998 0.000 36.176", "As 6.006 4.008 36.164", "As 6.010 -0.004 36.167", "As 2.004 4.003 36.167", "Al 2.001 2.004 37.588", "Al 6.008 6.009 37.583", "Ga 2.001 6.007 37.588", "Ga 6.008 2.003 37.584", "As 4.003 2.005 39.003", "As -0.006 6.011 39.003", "As 4.008 6.006 39.003", "As -0.001 2.001 39.003", "Al -0.003 -0.002 40.419", "Al 4.006 4.006 40.421", "Ga 4.006 -0.002 40.419", "Ga -0.003 4.006 40.421", "As 1.999 0.001 41.836", "As 6.006 4.008 41.839", "As 6.011 -0.004 41.837", "As 2.004 4.003 41.837", "Al 2.002 2.002 43.254", "Al 6.009 6.010 43.255", "Ga 2.002 6.010 43.254", "Ga 6.009 2.002 43.255", "As 4.003 2.004 44.672", "As -0.004 6.012 44.672", "As 4.008 6.007 44.672", "As 0.001 1.999 44.672", "Al -0.001 -0.002 46.090", "Al 4.006 4.006 46.089", "Ga 4.006 -0.002 46.089", "Ga -0.001 4.006 46.089", "As 2.000 0.001 47.507", "As 6.008 4.008 47.506", "As 6.012 -0.004 47.507", "As 2.005 4.004 47.507", "Al 2.003 2.002 48.924", "Al 6.010 6.010 48.924", "Ga 2.003 6.010 48.924", "Ga 6.010 2.002 48.924", "As 4.004 2.006 50.341", "As -0.003 6.013 50.341", "As 4.009 6.007 50.341", "As 0.001 2.000 50.341", "Al -0.001 -0.001 51.760", "Al 4.007 4.006 51.760", "Ga 4.007 -0.001 51.757", "Ga -0.001 4.006 51.757", "As 2.002 0.002 53.176", "As 6.010 4.009 53.176", "As 6.011 -0.003 53.176", "As 2.004 4.004 53.176", "Al 2.003 2.003 54.593", "Al 6.011 6.010 54.593", "Ga 2.003 6.010 54.593", "Ga 6.011 2.003 54.593", "As 4.006 2.005 56.008", "As -0.001 6.013 56.008", "As 4.008 6.009 56.008", "As 0.000 2.002 56.008"]}, "run_times": ["r²SCAN relaxation in our DFT code, 7 runs (160 atoms): 239 to 439 s each on 16 vCPUs (AMD EPYC).", "search of the dopant's sites with the learned potential PET-MAD (160 atoms): 167 s on 16 vCPUs (AMD EPYC).", "r²SCAN single point in our DFT code, 11 runs (160 to 320 atoms): 179 to 585 s each on 32 vCPUs (AMD EPYC).", "HSE06 single point in our DFT code, 10 runs (160 atoms): 138 to 206 s each on 32 vCPUs (AMD EPYC).", "r²SCAN single point in our DFT code, 10 runs (160 atoms): 79 to 137 s each on 16 vCPUs (AMD EPYC).", "r²SCAN relaxation in our DFT code, 4 runs (320 atoms): 195 to 761 s each on 32 vCPUs (AMD EPYC).", "r²SCAN band edges of a bulk crystal in our DFT code, 4 runs (2 to 8 atoms): 2 to 16 s each on 16 vCPUs (AMD EPYC).", "HSE06 band edges of a bulk crystal in our DFT code, 2 runs (2 to 8 atoms): 8 to 33 s each on 16 vCPUs (AMD EPYC)."]}